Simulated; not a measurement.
{"formula": "C19H15O2P", "space_group": "P-1", "property": "orbital make-up of the electronic states", "method": {"name": "r²SCAN+rVV10, with Löwdin's projections of the states", "program": "our DFT code", "known_error": "In our tests on 61 crystals, our DFT code and VASP agreed within 0.05 eV on a centre and 1 point on a share nine times in ten, but another choice of orbitals often changes a share by 10 to 60% of itself, and typically moves a centre by 0.1 eV, or by 0.3 for an early metal's d and 0.7 for a metal's p."}, "notes": ["Our DFT code projects the states on free atoms' orbitals, made orthogonal by Löwdin's method, and our own script averages over energy, so counts and shares are approximate.", "A shell's centre is the mean energy of the middle 80% of its filled states, over all its element's atoms, and its marks are the means around their 10% and 90% points. Its count includes its share of the bonds, so a formally empty shell has one too.", "Energies are from the valence-band top, and states are counted down to −12 eV. A shell may have gaps between its marks, so its centre is a mean and needn't be a level. Weight in a distant band can pull a mark far out, and the centre too.", "The shares of the highest filled and the lowest empty state are means over any states that are degenerate with them. Those within 0.3 eV can differ, since a flatter band nearby can outweigh that state.", "The rest of the states lies in shells that aren't named, such as most elements' outer s, or in no orbital, as between the atoms.", "The remaining notes are on the crystal's structure and ground state.", "In a crystal of molecules, the gap in r²SCAN+rVV10 was typically 35 to 45% narrower than by G₀W₀ in our tests."], "caution": "Some of these results are doubtful; see the notes after them.", "values": {"filled_shells": {"C 2p": {"electrons_per_atom": 2.8, "centre_eV": -4.94, "lower_mark_eV": -9.6, "upper_mark_eV": -1.4}, "H 1s": {"electrons_per_atom": 0.7, "centre_eV": -6.13, "lower_mark_eV": -10.2, "upper_mark_eV": -3.3}, "P 3p": {"electrons_per_atom": 2.8, "centre_eV": -2.75, "lower_mark_eV": -7.6, "upper_mark_eV": -0.1}, "O 2p": {"electrons_per_atom": 4.5, "centre_eV": -4.86, "lower_mark_eV": -8.8, "upper_mark_eV": -2.1}}, "shares_within_0.3_eV_of_the_valence_band_top_percent": {"P 3p": 45, "C 2p": 37, "O 2p": 3, "H 1s": 1, "the rest": 14}, "shares_within_0.3_eV_of_the_conduction_band_bottom_percent": {"C 2p": 77, "O 2p": 15, "P 3p": 1, "H 1s": 1, "the rest": 6}, "shares_of_the_highest_filled_state_percent": {"P 3p": 46, "C 2p": 37, "O 2p": 2, "H 1s": 1, "the rest": 14}, "shares_of_the_lowest_empty_state_percent": {"C 2p": 76, "O 2p": 17, "H 1s": 1, "the rest": 6}}, "structure": {"cell": {"a": 5.461, "b": 10.669, "c": 13.043, "alpha": 92.66, "beta": 100.91, "gamma": 102.17}, "sites": [["C", "2i", 0.0225, 0.4691, 0.1736], ["C", "2i", 0.0143, 0.73, 0.5179], ["C", "2i", 0.0398, 0.0879, 0.7736], ["C", "2i", 0.028, 1.0132, 0.1667], ["C", "2i", 0.0756, 0.8067, 0.2273], ["C", "2i", 0.1116, 0.548, 0.2695], ["C", "2i", 0.1431, 0.3711, 0.15], ["C", "2i", 0.13, 0.7901, 0.6174], ["C", "2i", 0.1454, 0.7423, 0.4354], ["C", "2i", 0.2016, 0.514, 0.9028], ["C", "2i", 0.2117, 1.0102, 0.1063], ["C", "2i", 0.2615, 0.8051, 0.1674], ["C", "2i", 0.3116, 0.5179, 0.3407], ["C", "2i", 0.3491, 0.348, 0.2206], ["C", "2i", 0.3277, 0.9061, 0.1068], ["C", "2i", 0.3794, 0.8631, 0.6355], ["C", "2i", 0.3992, 0.8126, 0.4557], ["C", "2i", 0.4301, 0.4204, 0.317], ["C", "2i", 0.5156, 0.8719, 0.5551], ["H", "2i", 0.0659, 0.9067, 0.8345], ["H", "2i", 0.0226, 0.7806, 0.6796], ["H", "2i", 0.0731, 0.314, 0.0752], ["H", "2i", 0.1825, 0.3242, 0.4966], ["H", "2i", 0.1866, 0.086, 0.7282], ["H", "2i", 0.2608, 0.0882, 0.0582], ["H", "2i", 0.3553, 0.725, 0.1679], ["H", "2i", 0.2888, 0.0725, 0.4305], ["H", "2i", 0.3805, 0.5741, 0.4159], ["H", "2i", 0.4443, 0.2735, 0.2011], ["H", "2i", 0.4696, 0.913, 0.712], ["H", "2i", 0.4554, 0.5943, 0.0238], ["H", "2i", 0.4715, 0.9029, 0.0603], ["H", "2i", 0.5047, 0.8227, 0.3927], ["H", "2i", 0.4108, 0.598, 0.6266], ["P", "2i", 0.0425, 0.3233, 0.6953], ["O", "2i", 0.2921, 0.4177, 0.8981], ["O", "2i", 0.3, 0.611, 0.9753]], "relaxed_in": "r²SCAN+rVV10", "starting_structure": "a measured one from the Crystallography Open Database"}, "ground_state": {"method": "r²SCAN+rVV10", "program": "our DFT code", "energy_above_hull_meV_per_atom": 211, "magnetic_order": "none"}, "notes_on_the_results": {"notes": ["What a shell has below the lowest energy that is counted, as in the 2s bands of N, O and F, is left out, so its count can be short. That limit may run through a band here, so the marks and centres of H 1s may depend on it.", "The remaining notes are on the crystal's structure and ground state.", "Its volume ends 9% smaller than in the measured structure from which it began. The calculation leaves out thermal and zero-point expansion."]}, "run_times": {"this_property": ["Our DFT code, r²SCAN+rVV10 single point with density of states (74 atoms, 45 k-points, 330-point k-mesh for the density of states): 3.4 min on 16 vCPUs (AMD EPYC)."]}}